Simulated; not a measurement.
{"material": "amorphous Nb₂O₅ on InGaAs₂", "family": "amorphous insulators on silicon, germanium and other cubic channels", "design": {"channel": "InGaAs2", "host": "Nb", "guest": null, "share": 0.4, "nitrogen": 0}, "what": "one periodic stack of amorphous Nb₂O₅ and InGaAs₂(001), with two interfaces", "formula": "Ga24In24Nb40As40O112", "method": "A stack is periodic, with two abrupt interfaces on InGaAs₂(001), and has no native oxide, interlayer, hydrogen or fixed charge. Both of the channel's faces end in Ga and In. The insulator has just enough extra anions to take the electrons of the faces' cut bonds. The channel is an unstrained, ordered cell of eight atoms, and not a random alloy. The insulator was melted and quenched between the faces by the learned potential PET-MAD, with every mass set to 25 u, under restraints that keep the channel whole, its back bonds free of anions, the anions apart and the film unpolarised. Then r²SCAN relaxed it for up to about eight steps at one k-point, with the channel's inner planes held, and lined up the two sides by the potentials at their atoms. The insulator's edges are medians over 6 cells of the glass alone, which PET-MAD quenched and r²SCAN relaxed. They are from PBE0 with 1/ε∞ of exact exchange, in one snapshot of PET-MAD's zero-point and 300 K vibrations. The channel's edges are HSE06's at r²SCAN's lattice, with the valence edge raised as spin–orbit coupling raises r²SCAN's. The code is our DFT code, but for the channel's lattice and spin–orbit shift and the glass's ε∞, which are VASP's.", "check_against_measurements": {"summary": "This method failed its check, against internal photoemission from one group on 12 channels and photoemission from seven groups on silicon. Between channels, a change in the insulator's conduction edge over the channel's valence edge was 0.68 eV off (root mean square), where 0.5 was allowed and predicting no change gives 0.70. A change of insulator was 0.69 eV off for electrons, against 0.64, and 0.87 for holes, against 0.92. Without silica, both were about twice as far off as predicting no change. Against internal photoemission, the conduction edges of insulators other than silica lay 0.5 eV too low on silicon, on average, and 0.5 eV too high on germanium. Barriers for holes were 0.7 eV too high on average, and Al₂O₃'s and HfO₂'s on silicon 0.9 to 2.3 eV too high. Nine of the alloy channels weren't compared, SiGe among them. The channel's gap, which the barrier for electrons subtracts, is unchecked, as are the density, the permittivity and the bonds.", "properties": {}}, "caveats": ["The potential feels no long-range field, and it sets where the ions near the interface end up, and so the interface's dipole. Melting eight pairs again in r²SCAN moved their mean barriers by up to 0.7 eV, and the standard errors leave that out.", "A stack has a gap if r²SCAN gives it over 0.3 eV at its one k-point. The others are averaged in, and the mean is unsound if they are the majority.", "By our own rule, a cell is partly crystallised if its cations' strongest Bragg peak is over half a perfect crystal's. Glassy ones have 0.15 to 0.4 of it, and some lie between.", "The hybrid's gaps of these glasses can miss those of real films by about 2 eV either way. Silica's is 9.9 eV against a measured 8.9 (Afanas'ev and Stesmans, 2000)."], "this_stack": {"electron_barrier_ev": 1.709, "hole_barrier_ev": 3.039, "r2scan_gap_at_one_k_point_ev": 0.907}, "mean_of_all_stacks": {"electron_barrier_ev": 1.499, "hole_barrier_ev": 3.249, "percent_with_a_gap": 90.0}, "partly_crystallised": false, "strongest_bragg_peak_of_the_cations": 0.19, "mean_atom_of_the_channel_faces": {"bonds_to_insulator_anions": 2.438, "bonds_to_insulator_cations": 0.125, "bonds_along_the_face": 0.0, "share_with_under_four_bonds": 0.062}, "largest_force_left_ev_angstrom": 0.36, "quench_ps": 13.8, "structure_from_learned_potential": {"lattice_angstrom": [[11.782, 0.0, 0.0], [0.0, 11.782, 0.0], [0.0, 0.0, 40.304]], "sites_fractional": [["Ga", 0.0111, 0.0642, 0.3693], ["In", 0.266, 0.2547, 0.3681], ["Ga", 0.0361, 0.4875, 0.3776], ["In", 0.2183, 0.7424, 0.3702], ["Ga", 0.5263, 0.0074, 0.357], ["In", 0.7143, 0.2403, 0.3575], ["Ga", 0.4692, 0.5091, 0.3608], ["In", 0.7238, 0.7305, 0.3731], ["As", 0.1192, 0.371, 0.3301], ["As", 0.3898, 0.1283, 0.3277], ["As", 0.1016, 0.8931, 0.3363], ["As", 0.3651, 0.6451, 0.3273], ["As", 0.5985, 0.3876, 0.3265], ["As", 0.8834, 0.1414, 0.3265], ["As", 0.6234, 0.8591, 0.3266], ["As", 0.8934, 0.6265, 0.3381], ["Ga", 0.004, 0.2575, 0.2913], ["In", 0.2474, 0.9967, 0.2945], ["Ga", 0.9915, 0.7535, 0.2968], ["In", 0.246, 0.4997, 0.2928], ["Ga", 0.4982, 0.2507, 0.2904], ["In", 0.7532, 0.9983, 0.2925], ["Ga", 0.4977, 0.7499, 0.2911], ["In", 0.76, 0.5101, 0.2954], ["As", 0.1151, 0.125, 0.2558], ["As", 0.385, 0.375, 0.2558], ["As", 0.1151, 0.625, 0.2558], ["As", 0.385, 0.875, 0.2558], ["As", 0.6151, 0.125, 0.2558], ["As", 0.885, 0.375, 0.2558], ["As", 0.6151, 0.625, 0.2558], ["As", 0.885, 0.875, 0.2558], ["Ga", 0.0, 0.0, 0.2192], ["In", 0.25, 0.25, 0.2192], ["Ga", 0.0, 0.5, 0.2192], ["In", 0.25, 0.75, 0.2192], ["Ga", 0.5, 0.0, 0.2192], ["In", 0.75, 0.25, 0.2192], ["Ga", 0.5, 0.5, 0.2192], ["In", 0.75, 0.75, 0.2192], ["As", 0.1151, 0.375, 0.1827], ["As", 0.385, 0.125, 0.1827], ["As", 0.1151, 0.875, 0.1827], ["As", 0.385, 0.625, 0.1827], ["As", 0.6151, 0.375, 0.1827], ["As", 0.885, 0.125, 0.1827], ["As", 0.6151, 0.875, 0.1827], ["As", 0.885, 0.625, 0.1827], ["Ga", 0.0, 0.25, 0.1462], ["In", 0.25, 0.0, 0.1462], ["Ga", 0.0, 0.75, 0.1462], ["In", 0.25, 0.5, 0.1462], ["Ga", 0.5, 0.25, 0.1462], ["In", 0.75, 0.0, 0.1462], ["Ga", 0.5, 0.75, 0.1462], ["In", 0.75, 0.5, 0.1462], ["As", 0.1151, 0.125, 0.1096], ["As", 0.385, 0.375, 0.1096], ["As", 0.1151, 0.625, 0.1096], ["As", 0.385, 0.875, 0.1096], ["As", 0.6151, 0.125, 0.1096], ["As", 0.885, 0.375, 0.1096], ["As", 0.6151, 0.625, 0.1096], ["As", 0.885, 0.875, 0.1096], ["Ga", 0.9888, 0.0065, 0.0742], ["In", 0.2607, 0.2415, 0.0748], ["Ga", 0.9991, 0.4977, 0.0758], ["In", 0.2555, 0.7474, 0.0736], ["Ga", 0.5041, 0.9975, 0.073], ["In", 0.7493, 0.2544, 0.0712], ["Ga", 0.4996, 0.5015, 0.0739], ["In", 0.7427, 0.7609, 0.0731], ["As", 0.1324, 0.3844, 0.0439], ["As", 0.3896, 0.1167, 0.0369], ["As", 0.1092, 0.8779, 0.0402], ["As", 0.4021, 0.6396, 0.0366], ["As", 0.6187, 0.3933, 0.0367], ["As", 0.883, 0.1241, 0.0339], ["As", 0.6303, 0.898, 0.033], ["As", 0.8621, 0.6112, 0.0406], ["Ga", 0.0259, 0.2494, 0.0097], ["In", 0.2224, 0.0153, 0.0027], ["Ga", 0.0126, 0.7164, 0.0172], ["In", 0.259, 0.5171, 0.0043], ["Ga", 0.5147, 0.2527, 0.0035], ["In", 0.7325, 0.0395, 0.9864], ["Ga", 0.5238, 0.7684, 0.9974], ["In", 0.7155, 0.5471, 0.9922], ["O", 0.4138, 0.6921, 0.8987], ["O", 0.5664, 0.2331, 0.8318], ["O", 0.1902, 0.511, 0.7591], ["Nb", 0.2556, 0.3409, 0.8667], ["Nb", 0.7974, 0.7989, 0.8507], ["O", 0.2114, 0.5391, 0.4635], ["Nb", 0.266, 0.2611, 0.9592], ["Nb", 0.8645, 0.254, 0.7846], ["O", 0.9881, 0.828, 0.6942], ["Nb", 0.6878, 0.7002, 0.5112], ["O", 0.934, 0.2531, 0.4383], ["Nb", 0.5719, 0.6261, 0.596], ["O", 0.5524, 0.5335, 0.8586], ["O", 0.6218, 0.3431, 0.5204], ["Nb", 0.0575, 0.8128, 0.7384], ["O", 0.4081, 0.4516, 0.499], ["O", 0.8032, 0.1756, 0.5149], ["O", 0.5882, 0.0632, 0.5202], ["Nb", 0.2215, 0.4073, 0.4908], ["O", 0.6217, 0.1862, 0.9755], ["O", 0.485, 0.2265, 0.4702], ["O", 0.7206, 0.4035, 0.8469], ["O", 0.5063, 0.5307, 0.6328], ["Nb", 0.1489, 0.0867, 0.8794], ["O", 0.8604, 0.9351, 0.6297], ["O", 0.1207, 0.3893, 0.4085], ["O", 0.3516, 0.1062, 0.9587], ["O", 0.2697, 0.266, 0.9143], ["Nb", 0.4625, 0.3153, 0.509], ["Nb", 0.3595, 0.9579, 0.9412], ["O", 0.9862, 0.5367, 0.8064], ["O", 0.029, 0.5139, 0.9204], ["O", 0.9199, 0.0559, 0.6947], ["O", 0.4979, 0.0412, 0.803], ["Nb", 0.7778, 0.3296, 0.516], ["Nb", 0.5687, 0.6198, 0.8946], ["O", 0.8211, 0.3967, 0.4758], ["O", 0.9771, 0.5476, 0.5897], ["O", 0.8196, 0.159, 0.9484], ["O", 0.6423, 0.7653, 0.8853], ["O", 0.9174, 0.857, 0.8255], ["O", 0.6613, 0.4566, 0.4304], ["O", 0.1775, 0.4, 0.966], ["O", 0.7082, 0.8535, 0.5005], ["Nb", 0.3405, 0.1642, 0.4537], ["Nb", 0.0151, 0.9678, 0.8041], ["O", 0.7986, 0.9799, 0.5502], ["O", 0.6928, 0.3994, 0.9645], ["O", 0.6174, 0.0621, 0.8675], ["O", 0.3038, 0.5509, 0.6862], ["O", 0.5725, 0.6035, 0.3824], ["O", 0.8026, 0.4095, 0.7837], ["O", 0.1075, 0.1669, 0.39], ["O", 0.9682, 0.1135, 0.7974], ["O", 0.7274, 0.8902, 0.4022], ["O", 0.8138, 0.9196, 0.8875], ["O", 0.7466, 0.2447, 0.4087], ["O", 0.8261, 0.1792, 0.7442], ["O", 0.6094, 0.6682, 0.9749], ["Nb", 0.63, 0.0635, 0.8181], ["Nb", 0.5749, 0.3491, 0.8592], ["O", 0.907, 0.0396, 0.403], ["Nb", 0.5864, 0.6089, 0.4327], ["Nb", 0.2773, 0.6093, 0.7291], ["Nb", 0.8803, 0.9274, 0.6754], ["O", 0.4671, 0.924, 0.9045], ["O", 0.6441, 0.0878, 0.3776], ["O", 0.2889, 0.3499, 0.4456], ["Nb", 0.8512, 0.574, 0.5701], ["O", 0.2888, 0.6081, 0.9595], ["Nb", 0.7156, 0.2816, 0.938], ["O", 0.2442, 0.1853, 0.854], ["O", 0.3764, 0.0044, 0.4593], ["O", 0.3023, 0.2569, 0.5019], ["O", 0.1819, 0.3973, 0.8276], ["O", 0.176, 0.145, 0.4559], ["Nb", 0.3393, 0.5701, 0.9188], ["Nb", 0.0197, 0.4856, 0.9647], ["O", 0.7075, 0.0024, 0.7747], ["O", 0.422, 0.5815, 0.5719], ["O", 0.5028, 0.7654, 0.4429], ["O", 0.752, 0.1843, 0.8075], ["O", 0.1623, 0.5871, 0.3918], ["O", 0.6081, 0.6888, 0.5498], ["Nb", 0.8343, 0.4939, 0.8228], ["O", 0.7312, 0.0438, 0.4588], ["Nb", 0.806, 0.0181, 0.7405], ["Nb", 0.7216, 0.0219, 0.5087], ["O", 0.025, 0.9157, 0.5748], ["O", 0.7814, 0.646, 0.83], ["Nb", 0.8679, 0.5648, 0.9079], ["O", 0.481, 0.5052, 0.9235], ["Nb", 0.3774, 0.4639, 0.6508], ["O", 0.8405, 0.364, 0.9156], ["O", 0.7209, 0.5585, 0.5983], ["O", 0.4158, 0.338, 0.6682], ["Nb", 0.4032, 0.8763, 0.4302], ["Nb", 0.872, 0.0249, 0.9204], ["Nb", 0.7542, 0.0342, 0.413], ["O", 0.995, 0.6971, 0.7555], ["O", 0.8764, 0.9506, 0.9596], ["O", 0.7166, 0.6826, 0.4235], ["O", 0.4052, 0.3654, 0.8598], ["O", 0.8373, 0.411, 0.5503], ["O", 0.2734, 0.8072, 0.4155], ["O", 0.0852, 0.6028, 0.9935], ["O", 0.1237, 0.9047, 0.7768], ["O", 0.0878, 0.3423, 0.4791], ["O", 0.9273, 0.3232, 0.8291], ["Nb", 0.6197, 0.9355, 0.8941], ["Nb", 0.2745, 0.4937, 0.4206], ["O", 0.6858, 0.8942, 0.8344], ["O", 0.7511, 0.9233, 0.705], ["O", 0.9568, 0.3528, 0.981], ["O", 0.8467, 0.1652, 0.883], ["O", 0.2563, 0.0096, 0.9013], ["O", 0.4036, 0.6283, 0.7486], ["O", 0.2121, 0.4627, 0.5367], ["O", 0.2392, 0.4808, 0.8934], ["O", 0.1485, 0.1755, 0.9858], ["O", 0.6094, 0.6085, 0.4809], ["Nb", 0.0841, 0.255, 0.434], ["O", 0.0256, 0.049, 0.9114], ["O", 0.873, 0.5652, 0.9595], ["O", 0.7078, 0.559, 0.9116], ["O", 0.9079, 0.4838, 0.868], ["O", 0.8202, 0.6248, 0.5216], ["Nb", 0.8008, 0.377, 0.4287], ["O", 0.2034, 0.7542, 0.7263], ["O", 0.0978, 0.9937, 0.8448], ["O", 0.4514, 0.8737, 0.9706], ["O", 0.8511, 0.7424, 0.577], ["O", 0.069, 0.2566, 0.8847], ["O", 0.3898, 0.3241, 0.9816], ["O", 0.5739, 0.7518, 0.6168], ["O", 0.3512, 0.1759, 0.4093], ["O", 0.2829, 0.4368, 0.6119], ["Nb", 0.3321, 0.4566, 0.5678], ["Nb", 0.9201, 0.2978, 0.8759], ["O", 0.4616, 0.9405, 0.3932], ["O", 0.6088, 0.2896, 0.9018], ["O", 0.4108, 0.5648, 0.427], ["O", 0.6744, 0.9916, 0.9333], ["O", 0.0241, 0.3235, 0.7696], ["O", 0.8758, 0.7051, 0.8896], ["O", 0.2282, 0.9063, 0.9607], ["Nb", 0.8833, 0.8959, 0.5818], ["O", 0.3524, 0.4191, 0.3806], ["Nb", 0.0955, 0.4395, 0.7899], ["O", 0.9268, 0.9321, 0.7571], ["O", 0.4202, 0.332, 0.5579], ["O", 0.8968, 0.4581, 0.4011]]}, "structure_after_r2scan": {"lattice_angstrom": [[11.782, 0.0, 0.0], [0.0, 11.782, 0.0], [0.0, 0.0, 40.304]], "sites_fractional": [["Ga", 0.0125, 0.0426, 0.3667], ["In", 0.2757, 0.2453, 0.3676], ["Ga", 0.0765, 0.449, 0.3809], ["In", 0.2199, 0.7157, 0.3712], ["Ga", 0.5281, 0.9996, 0.3563], ["In", 0.7146, 0.2281, 0.3589], ["Ga", 0.484, 0.5001, 0.3597], ["In", 0.7308, 0.7276, 0.3697], ["As", 0.1293, 0.3597, 0.3286], ["As", 0.3954, 0.1227, 0.3264], ["As", 0.1071, 0.8752, 0.3361], ["As", 0.3737, 0.6379, 0.328], ["As", 0.6083, 0.3781, 0.3256], ["As", 0.8855, 0.1365, 0.3265], ["As", 0.6275, 0.8574, 0.325], ["As", 0.898, 0.623, 0.3363], ["Ga", 0.0023, 0.2551, 0.2911], ["In", 0.247, 0.9934, 0.2951], ["Ga", 0.9905, 0.7489, 0.2957], ["In", 0.2487, 0.5006, 0.2928], ["Ga", 0.4989, 0.2494, 0.29], ["In", 0.7543, 0.9992, 0.2918], ["Ga", 0.4977, 0.7495, 0.2909], ["In", 0.7624, 0.511, 0.2953], ["As", 0.1151, 0.125, 0.2558], ["As", 0.385, 0.375, 0.2558], ["As", 0.1151, 0.625, 0.2558], ["As", 0.385, 0.875, 0.2558], ["As", 0.6151, 0.125, 0.2558], ["As", 0.885, 0.375, 0.2558], ["As", 0.6151, 0.625, 0.2558], ["As", 0.885, 0.875, 0.2558], ["Ga", 0.0, 0.0, 0.2192], ["In", 0.25, 0.25, 0.2192], ["Ga", 0.0, 0.5, 0.2192], ["In", 0.25, 0.75, 0.2192], ["Ga", 0.5, 0.0, 0.2192], ["In", 0.75, 0.25, 0.2192], ["Ga", 0.5, 0.5, 0.2192], ["In", 0.75, 0.75, 0.2192], ["As", 0.1151, 0.375, 0.1827], ["As", 0.385, 0.125, 0.1827], ["As", 0.1151, 0.875, 0.1827], ["As", 0.385, 0.625, 0.1827], ["As", 0.6151, 0.375, 0.1827], ["As", 0.885, 0.125, 0.1827], ["As", 0.6151, 0.875, 0.1827], ["As", 0.885, 0.625, 0.1827], ["Ga", 0.0, 0.25, 0.1462], ["In", 0.25, 0.0, 0.1462], ["Ga", 0.0, 0.75, 0.1462], ["In", 0.25, 0.5, 0.1462], ["Ga", 0.5, 0.25, 0.1462], ["In", 0.75, 0.0, 0.1462], ["Ga", 0.5, 0.75, 0.1462], ["In", 0.75, 0.5, 0.1462], ["As", 0.1151, 0.125, 0.1096], ["As", 0.385, 0.375, 0.1096], ["As", 0.1151, 0.625, 0.1096], ["As", 0.385, 0.875, 0.1096], ["As", 0.6151, 0.125, 0.1096], ["As", 0.885, 0.375, 0.1096], ["As", 0.6151, 0.625, 0.1096], ["As", 0.885, 0.875, 0.1096], ["Ga", 0.9917, 0.002, 0.0743], ["In", 0.2578, 0.2452, 0.0742], ["Ga", 0.9997, 0.4973, 0.0747], ["In", 0.255, 0.7466, 0.0731], ["Ga", 0.5048, 0.9956, 0.073], ["In", 0.7496, 0.2536, 0.0715], ["Ga", 0.4992, 0.5002, 0.0728], ["In", 0.7469, 0.7556, 0.0724], ["As", 0.1332, 0.3886, 0.0408], ["As", 0.3858, 0.1131, 0.037], ["As", 0.1034, 0.8689, 0.0387], ["As", 0.3973, 0.6357, 0.0342], ["As", 0.6153, 0.3854, 0.035], ["As", 0.8865, 0.1229, 0.0344], ["As", 0.6285, 0.891, 0.0328], ["As", 0.859, 0.6029, 0.0377], ["Ga", 0.0278, 0.2466, 0.009], ["In", 0.2199, 0.011, 0.0038], ["Ga", 0.0077, 0.7087, 0.0131], ["In", 0.252, 0.5254, 0.9981], ["Ga", 0.5102, 0.2406, 0.0031], ["In", 0.7417, 0.03, 0.9901], ["Ga", 0.5228, 0.7586, 0.9966], ["In", 0.7084, 0.5304, 0.989], ["O", 0.3991, 0.6503, 0.8845], ["O", 0.5648, 0.1807, 0.8299], ["O", 0.1927, 0.4618, 0.7553], ["Nb", 0.2523, 0.304, 0.8636], ["Nb", 0.7844, 0.7617, 0.8457], ["O", 0.2473, 0.5017, 0.4673], ["Nb", 0.265, 0.2487, 0.9573], ["Nb", 0.8568, 0.2203, 0.7808], ["O", 0.991, 0.7763, 0.6899], ["Nb", 0.7004, 0.6912, 0.5126], ["O", 0.9527, 0.2199, 0.4394], ["Nb", 0.5852, 0.5858, 0.5976], ["O", 0.5472, 0.4818, 0.8487], ["O", 0.6425, 0.3222, 0.5108], ["Nb", 0.0559, 0.7492, 0.7345], ["O", 0.4304, 0.3856, 0.5095], ["O", 0.8213, 0.1626, 0.515], ["O", 0.5956, 0.0862, 0.5201], ["Nb", 0.2599, 0.3647, 0.4914], ["O", 0.6173, 0.1676, 0.9758], ["O", 0.5155, 0.1802, 0.4647], ["O", 0.7206, 0.3499, 0.8451], ["O", 0.5231, 0.493, 0.6346], ["Nb", 0.1187, 0.0434, 0.8773], ["O", 0.8953, 0.9302, 0.6291], ["O", 0.1653, 0.3453, 0.4082], ["O", 0.3385, 0.0898, 0.9556], ["O", 0.264, 0.2556, 0.9121], ["Nb", 0.497, 0.237, 0.5089], ["Nb", 0.3426, 0.9365, 0.9417], ["O", 0.9791, 0.491, 0.8034], ["O", 0.0187, 0.4822, 0.9169], ["O", 0.9711, 0.0124, 0.6997], ["O", 0.5042, 0.0113, 0.7875], ["Nb", 0.7973, 0.318, 0.5145], ["Nb", 0.5539, 0.5748, 0.8836], ["O", 0.8539, 0.3789, 0.475], ["O", 0.9909, 0.5497, 0.5847], ["O", 0.8048, 0.129, 0.9457], ["O", 0.62, 0.7266, 0.8755], ["O", 0.9195, 0.8045, 0.8238], ["O", 0.6989, 0.4405, 0.4275], ["O", 0.177, 0.392, 0.9627], ["O", 0.6991, 0.8518, 0.5056], ["Nb", 0.366, 0.1287, 0.45], ["Nb", 0.0108, 0.9091, 0.7987], ["O", 0.8004, 0.9771, 0.5514], ["O", 0.6767, 0.3815, 0.9599], ["O", 0.5769, 0.9861, 0.8558], ["O", 0.3057, 0.4865, 0.6822], ["O", 0.5923, 0.5921, 0.3802], ["O", 0.7944, 0.3712, 0.7809], ["O", 0.1121, 0.1421, 0.3869], ["O", 0.9482, 0.0468, 0.7842], ["O", 0.7173, 0.8815, 0.4028], ["O", 0.7818, 0.8757, 0.8819], ["O", 0.7662, 0.2237, 0.4087], ["O", 0.8273, 0.1521, 0.7392], ["O", 0.6084, 0.6602, 0.9731], ["Nb", 0.6264, 0.0182, 0.8093], ["Nb", 0.5717, 0.3004, 0.8558], ["O", 0.9049, 0.0158, 0.3995], ["Nb", 0.6223, 0.5919, 0.43], ["Nb", 0.2796, 0.5549, 0.7239], ["Nb", 0.9111, 0.9035, 0.6746], ["O", 0.4384, 0.8797, 0.9043], ["O", 0.6415, 0.0788, 0.3796], ["O", 0.3397, 0.3246, 0.4465], ["Nb", 0.8583, 0.571, 0.5692], ["O", 0.2843, 0.5997, 0.9507], ["Nb", 0.6967, 0.2535, 0.9373], ["O", 0.2185, 0.1509, 0.855], ["O", 0.4013, 0.9703, 0.4545], ["O", 0.335, 0.1981, 0.4971], ["O", 0.1785, 0.3532, 0.823], ["O", 0.198, 0.1048, 0.4513], ["Nb", 0.3249, 0.5438, 0.9105], ["Nb", 0.0165, 0.4679, 0.9615], ["O", 0.7171, 0.9663, 0.7677], ["O", 0.4624, 0.5071, 0.5697], ["O", 0.532, 0.7447, 0.4349], ["O", 0.7445, 0.1423, 0.8019], ["O", 0.1845, 0.5567, 0.3948], ["O", 0.6277, 0.6478, 0.5501], ["Nb", 0.8292, 0.4541, 0.8209], ["O", 0.7467, 0.0275, 0.4614], ["Nb", 0.8349, 0.987, 0.7404], ["Nb", 0.7274, 0.0176, 0.5101], ["O", 0.0294, 0.8994, 0.5675], ["O", 0.7705, 0.6007, 0.8266], ["Nb", 0.8532, 0.5261, 0.905], ["O", 0.4667, 0.4756, 0.9149], ["Nb", 0.4003, 0.4072, 0.6494], ["O", 0.8227, 0.3303, 0.9122], ["O", 0.7423, 0.5447, 0.602], ["O", 0.4523, 0.2885, 0.6683], ["Nb", 0.4181, 0.8439, 0.4251], ["Nb", 0.8327, 0.9876, 0.9166], ["Nb", 0.7573, 0.0215, 0.414], ["O", 0.0002, 0.624, 0.7481], ["O", 0.8427, 0.9193, 0.9568], ["O", 0.7495, 0.666, 0.4189], ["O", 0.4011, 0.3171, 0.8547], ["O", 0.8376, 0.4099, 0.5491], ["O", 0.2865, 0.7671, 0.4164], ["O", 0.0781, 0.5986, 0.9871], ["O", 0.1214, 0.8359, 0.7747], ["O", 0.1283, 0.3017, 0.4757], ["O", 0.92, 0.2698, 0.8263], ["Nb", 0.5875, 0.8891, 0.8903], ["Nb", 0.3123, 0.4643, 0.4234], ["O", 0.6924, 0.8492, 0.8208], ["O", 0.7778, 0.9127, 0.7008], ["O", 0.9545, 0.3344, 0.977], ["O", 0.812, 0.1255, 0.8798], ["O", 0.228, 0.9777, 0.9013], ["O", 0.4081, 0.579, 0.7417], ["O", 0.2384, 0.3896, 0.5386], ["O", 0.2267, 0.4538, 0.8848], ["O", 0.1471, 0.1692, 0.9849], ["O", 0.6376, 0.6049, 0.4783], ["Nb", 0.103, 0.2139, 0.4326], ["O", 0.9865, 0.9922, 0.903], ["O", 0.8618, 0.5394, 0.955], ["O", 0.6913, 0.5234, 0.9037], ["O", 0.9019, 0.4411, 0.8648], ["O", 0.8403, 0.6288, 0.5206], ["Nb", 0.8327, 0.3524, 0.4284], ["O", 0.2028, 0.6977, 0.7204], ["O", 0.088, 0.961, 0.838], ["O", 0.4415, 0.8634, 0.9711], ["O", 0.8475, 0.7406, 0.5773], ["O", 0.0366, 0.2015, 0.8858], ["O", 0.3935, 0.3078, 0.9766], ["O", 0.5622, 0.7178, 0.6135], ["O", 0.3635, 0.1537, 0.4057], ["O", 0.329, 0.3643, 0.608], ["Nb", 0.3768, 0.3797, 0.563], ["Nb", 0.8949, 0.2539, 0.8735], ["O", 0.4477, 0.9121, 0.3856], ["O", 0.5937, 0.2507, 0.9001], ["O", 0.4469, 0.536, 0.4278], ["O", 0.6522, 0.9754, 0.923], ["O", 0.019, 0.2812, 0.767], ["O", 0.8638, 0.6633, 0.8859], ["O", 0.2144, 0.8925, 0.963], ["Nb", 0.8928, 0.8904, 0.5811], ["O", 0.3727, 0.405, 0.3793], ["Nb", 0.0931, 0.3982, 0.7862], ["O", 0.9257, 0.8566, 0.7539], ["O", 0.4568, 0.243, 0.5569], ["O", 0.9355, 0.4256, 0.4011]]}, "definitions": "The barrier for holes is the channel's valence edge less the insulator's, and that for electrons is the insulator's conduction edge less the channel's. By our own rule, the glass's valence edge passes over one filled level for every 20 anions, which in oxides usually puts it 0.2 to 0.7 eV under the highest, and with nitrogen can put it further. Its conduction edge passes over up to as many empty levels that are spread over fewer than ten atoms.", "run_times": ["r²SCAN and HSE06 on the channel's crystal in our DFT code (8 atoms): 279 s on 16 vCPUs (AMD EPYC).", "melt, quench and vibrations of the glass with PET-MAD, 6 runs (98 atoms): 1,696 to 1,790 s each on 4 vCPUs (Intel Xeon).", "r²SCAN relaxation of the glass in our DFT code, 6 runs (98 atoms): 217 to 749 s each on 16 vCPUs (AMD EPYC, Intel Xeon).", "levels of the glass in our DFT code, once with HSE06 and twice with dielectric-dependent PBE0, 6 runs (98 atoms): 242 to 459 s each on 16 vCPUs (AMD EPYC).", "melt and quench of the insulator on the channel with PET-MAD, 10 runs (240 atoms): 954 to 1,550 s each on 16 vCPUs (AMD EPYC, Intel Xeon).", "r²SCAN relaxation of the stack in our DFT code, 10 runs (240 atoms): 409 to 999 s each on 16 vCPUs (AMD EPYC, Intel Xeon)."]}